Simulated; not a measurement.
{"formula": "La2Pt2Bi", "space_group": "P4/mbm", "property": "Bader charges", "method": {"name": "r²SCAN+rVV10, with Bader's analysis of the density", "program": "our DFT code", "known_error": "In our tests on over 100 crystals, our DFT code's and VASP's mean charges of an element differed by 0.01 e in the median, and by about 0.3 e at most, in perchlorates, where our DFT code's match a calculation with all the electrons."}, "notes": ["A Bader charge is not an oxidation state: in a salt it's usually smaller, and in an alloy it also counts how the atoms share the space.", "Our own script averages the atoms' charges, and gives any maximum of the density on a bond between two like atoms of a non-metal or metalloid to those atoms.", "Electrons between the atoms, as in an electride, count as an atom's unless the density has a maximum there.", "The values leave out spin–orbit coupling."], "values": {"mean_charges_e": {"La": 1.55, "Pt": -1.31, "Bi": -0.49}, "mean_basin_volumes_Å3": {"La": 20.9, "Pt": 26.1, "Bi": 31.6}}, "structure": {"cell": {"a": 8.081, "c": 3.843}, "sites": [["La", "4g", 0.1752, 0.6752, 0], ["Pt", "4h", 0.3766, 0.8766, 0.5], ["Bi", "2b", 0, 0, 0.5]], "relaxed_in": "r²SCAN+rVV10", "starting_structure": "a calculated one, made by putting other elements into a structure from the Materials Project or the Crystallography Open Database and relaxing it with the learned potential PET-OMat"}, "ground_state": {"method": "r²SCAN+rVV10", "program": "our DFT code", "energy_above_hull_meV_per_atom": 34, "magnetic_order": "none"}, "run_times": {"this_property": ["Our DFT code, r²SCAN+rVV10 single point with Bader charges (10 atoms, 350 k-points): 37 s on 4 vCPUs (AMD EPYC)."]}}